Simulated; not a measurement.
{"formula": "Ca3Gd2Sb3O14", "space_group": "C2/m", "property": "relaxed structure and formation energy", "method": {"name": "r²SCAN", "program": "dft", "known_error": "On oxides and halides in our tests, it missed measured formation enthalpies by 0.07 eV per atom and volumes by 1% on average. Its competing phases and elements may have used any of our builds. Put on one zero, their energies agreed within 0.13 meV per atom in nine of ten, but about one magnetic run in fifty ended in another state."}, "notes": ["A learned potential took the relaxation's first steps, and DFT finished it. No distortion of lower symmetry was looked for, except any that an order of spins or orbitals brings, so the crystal may be unstable against one.", "The values with spin–orbit coupling rest on a further run, with no atom moved and the spins started along c. All the others leave it out.", "The hull is built from a list of measured and predicted phases of these elements, in the same method. Most of those were relaxed by a learned potential and then loosely by DFT, which in a few left the potential's cell as it was.", "The states at the Fermi level are averaged over about 0.1 eV.", "A label such as Ca1 counts that element's sites, in the structure's order.", "Our list of phases has no other structure of this formula, so none was compared.", "Without a U, r²SCAN can turn an insulating oxide or halide with moments into a metal.", "r²SCAN can choose the wrong magnetic order in a metal."], "caution": "Some of these results are doubtful; see the notes after them.", "values": {"formation_energy_eV_per_atom": -2.589, "energy_above_hull_meV_per_atom": 41, "cohesive_energy_eV_per_atom": 5.39, "band_gap_eV": 0.0, "states_at_fermi_level_per_eV_per_atom": 0.32, "unenhanced_sommerfeld_coefficient_mJ_per_K2_per_mol_of_atoms": 0.76, "density_g_per_cm3": 5.87, "volume_Å3_per_atom": 13.17, "magnetic_order": "ferromagnetic", "kind_of_order_is_decided_in_this_method": false, "net_moment_μB_per_formula_unit": 13.0, "formation_energy_with_spin_orbit_eV_per_atom": -2.584, "band_gap_with_spin_orbit_eV": 0.0, "states_at_fermi_level_with_spin_orbit_per_eV_per_atom": 0.32, "dimensions_of_bonding": 3, "is_polar": false, "nearest_neighbours_Å": {"Sb–O": 1.95, "Ca–O": 2.24, "Gd–O": 2.25}, "neighbours": {"Ca1": "8 O (2 at 2.36, 4 at 2.50 and 2 at 2.82 Å) [distorted CaO₈ cube]", "Ca2": "6 O at 2.30 Å [CaO₆ octahedron, angles 78 to 102°]", "Ca3": "8 O (2 at 2.24, 4 at 2.57 and 2 at 2.59 Å, the nearest two 180° apart) [CaO₈ hexagonal bipyramid]", "Gd": "8 O (6 at 2.25 to 2.45 and 2 at 2.81 Å)", "Sb1 and Sb2": "6 O at 1.95 to 2.00 Å [SbO₆ octahedron, angles 82 to 98°]", "O1": "2 Ca at 2.24 and 2.36 Å and 2 Gd at 2.25 Å", "O2": "2 Sb at 1.99 Å (139° apart) and 2 Ca at 2.59 and 2.82 Å", "O3": "1 Sb at 1.95 Å, 1 Ca at 2.30 Å and 2 Gd at 2.45 Å", "O4": "2 Sb at 1.99 and 2.00 Å (139° apart), 1 Ca at 2.57 Å and 1 Gd at 2.81 Å", "O5": "1 Sb at 1.95 Å, 2 Ca at 2.30 and 2.50 Å and 1 Gd at 2.41 Å"}, "shortest_distances_of_other_pairs_Å": {"Ca–Ca": 3.68, "Ca–Sb": 3.68, "Gd–Sb": 3.68, "Ca–Gd": 3.71, "Gd–Gd": 3.72, "Sb–Sb": 3.72}, "lowest_mixture_of_other_formulas": [{"formula": "Ca2Sb2O7", "space_group": "Imma", "share_of_atoms": 0.5, "formation_energy_eV_per_atom": -2.36, "structure_is_from": "the Materials Project"}, {"formula": "Gd3SbO7", "space_group": "Cmcm", "share_of_atoms": 0.25, "formation_energy_eV_per_atom": -3.157, "structure_is_from": "the Materials Project"}, {"formula": "Ca2GdSbO6", "space_group": "Pc", "share_of_atoms": 0.227, "formation_energy_eV_per_atom": -2.906, "structure_is_by_analogy": true}, {"formula": "O2", "space_group": "C2/m", "share_of_atoms": 0.023, "formation_energy_eV_per_atom": -0.028, "structure_is_from": "the Materials Project"}], "energy_above_that_mixture_meV_per_atom": 41}, "structure": {"cell": {"a": 12.838, "b": 7.438, "c": 7.364, "beta": 124.49}, "sites": [["Ca", "2a", 0, 0, 0], ["Ca", "2b", 0, 0.5, 0], ["Ca", "2c", 0, 0, 0.5], ["Gd", "4f", 0.25, 0.25, 0.5], ["Sb", "2d", 0, 0.5, 0.5], ["Sb", "4e", 0.25, 0.25, 0], ["O", "4i", 0.1303, 0, 0.3886], ["O", "4i", 0.1865, 0, 0.9111], ["O", "4i", 0.4, 0, 0.6244], ["O", "8j", 0.1114, 0.298, 0.6854], ["O", "8j", 0.1412, 0.2668, 0.1055]], "relaxed_in": "r²SCAN", "before_relaxation": {"source": "a guess, made by putting other elements into another crystal's structure, and relaxing or resizing it with learned potentials", "space_group": "C2/m", "cell": {"a": 12.844, "b": 7.458, "c": 7.377, "beta": 124.56}, "sites": [["Ca", "2a", 0, 0, 0], ["Ca", "2b", 0, 0.5, 0], ["Ca", "2c", 0, 0, 0.5], ["Gd", "4f", 0.25, 0.25, 0.5], ["Sb", "2d", 0, 0.5, 0.5], ["Sb", "4e", 0.25, 0.25, 0], ["O", "4i", 0.1305, 0, 0.3896], ["O", "4i", 0.1865, 0, 0.911], ["O", "4i", 0.3985, 0, 0.622], ["O", "8j", 0.1101, 0.298, 0.6868], ["O", "8j", 0.1416, 0.2659, 0.1067]]}}, "notes_on_the_results": {"notes": ["Through its 8 O, Ca1 shares edges with 4 Ca, 4 Gd and 4 Sb. Through its 6 O, Ca2 shares edges with 2 Ca and 4 Gd, and corners with 6 Sb. Through its 8 O, Ca3 shares edges with 2 Ca, 4 Gd and 6 Sb. Through its 8 O, Gd shares edges with 6 Ca, 2 Gd and 4 Sb. Through its 6 O, Sb1 shares edges with 2 Ca and 4 Gd, and corners with 2 Ca and 4 Sb (Sb–O–Sb 139°). Through its 6 O, Sb2 shares edges with 4 Ca and 2 Gd, and corners with 2 Ca and 4 Sb (Sb–O–Sb 139°).", "The formation energy is relative to fcc Ca, ferromagnetic hcp Gd, rhombohedral Sb and O₂ molecules.", "The relaxed crystal is itself among the listed phases, one built by analogy with a form of Ca₃Pr₂Sb₃O₁₄.", "The magnetic order is undecided, since the lowest states are too close to rank with confidence.", "Its Fermi level lies about 0.2 eV below a gap of about 3.2 eV, with 1 hole between them for every 22 atoms. A functional without exact exchange, or a high symmetry, can spread out a carrier that the real crystal traps."]}, "run_times": {"relaxation_and_ground_state": ["The learned potential PET-OMat, first guess at the structure, which DFT may not use (22 atoms): 10 s on 4 vCPUs (AMD EPYC).", "r²SCAN single point (22 atoms, 3×3×3 k-mesh, spin-polarised): 31 s on 4 vCPUs (Intel Xeon).", "r²SCAN single point, 24 runs (spin-polarised): from 16 s (22 atoms, 105 k-points, light settings) to 6.0 min (88 atoms, 80 k-points) on 16 vCPUs (Intel Xeon), summing to 31 min.", "r²SCAN relaxation, 5 runs (spin-polarised): from 39 s (22 atoms, 5×5×5 k-mesh, 5 steps) to 33 min (44 atoms, 75 k-points, 11 steps) on 16 vCPUs (Intel Xeon), summing to 43 min.", "r²SCAN single point with band energies, 3 runs (22 atoms, 384 k-points, spin-polarised): from 63 s (bands at 26 k-points) to 89 s (bands at 239 k-points) on 16 vCPUs (Intel Xeon), summing to 3.9 min.", "r²SCAN single point with density of states (22 atoms, 4×4×4 k-mesh, 8×8×8 k-mesh for the density of states, spin-polarised): 27 s on 16 vCPUs (Intel Xeon).", "r²SCAN+SOC single point with density of states (22 atoms, 4×4×4 k-mesh, 8×8×8 k-mesh for the density of states): 2.8 min on 16 vCPUs (Intel Xeon).", "Together these used 22 vCPU-hours."]}}